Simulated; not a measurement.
{"formula": "ZnNiCr4O8", "space_group": "Cm", "property": "refractive index and optical absorption", "method": {"name": "r²SCAN+U by independent particles, moved to HSE06's gap, without excitons, local fields, phonons or spin–orbit coupling", "program": "dft", "known_error": "We have no test on magnets, and in our tests on 54 other crystals with direct gaps over 1.2 eV, it missed the refractive index measured below the gap by 3% on average."}, "notes": ["In a magnet one shift for all transitions is crude, and those within an ion's own shell, which colour many such crystals, are missing.", "The onsets share the error of HSE06's gap. In our tests on 44 magnetic insulators of 3d metals, HSE06 missed the measured gap, mostly an edge of absorption, by 0.7 eV on average, and was usually too wide.", "The remaining notes are on the crystal's structure and ground state.", "In our tests on oxides, the gap in r²SCAN with a U missed measured ones by 0.5 eV on average, and was about as often too wide as too narrow.", "r²SCAN+U can choose the wrong magnetic order, or give one to a crystal that really has none.", "With a U, an order of the d orbitals can distort a crystal far more than it really does."], "caution": "The crystal's structure or ground state is in some doubt; see the notes after the results.", "values": {"refractive_index_at_long_wavelengths": 2.1, "electronic_permittivity": 4.4, "refractive_index_at_589_nm": 2.15, "refractive_index_at_589_nm_by_polarisation": {"along b": 2.14, "at 14° from a": 2.15, "at 21° from c": 2.16}, "birefringence_at_long_wavelengths": 0.011, "birefringence_at_589_nm": 0.014, "abbe_number": 28, "onset_of_direct_absorption_at_1_per_μm_eV": 3.91, "onset_above_band_gap_eV": 0.04, "onset_of_direct_absorption_at_10_per_μm_eV": 4.73, "direct_absorption_at_589_nm_per_μm": 0, "efficiency_of_an_ideal_solar_cell_0.5_μm_thick_by_direct_absorption_percent": 0.1}, "structure": {"cell": {"a": 10.109, "b": 5.887, "c": 5.904, "beta": 124.57}, "sites": [["Zn", "2a", 0, 0, 0], ["Ni", "2a", 0.2515, 0, 0.7594], ["Cr", "2a", 0.6249, 0, 0.3791], ["Cr", "2a", 0.6251, 0, 0.8763], ["Cr", "4b", 0.3739, 0.2506, 0.3767], ["O", "2a", 0.3844, 0, 0.6124], ["O", "2a", 0.3877, 0, 0.1665], ["O", "2a", 0.8634, 0, 0.1376], ["O", "2a", 0.8638, 0, 0.5939], ["O", "4b", 0.1123, 0.2701, 0.6133], ["O", "4b", 0.1343, 0.274, 0.1357]], "relaxed_in": "r²SCAN+U (U = 2.4 eV on Ni and 1 eV on Cr)", "starting_structure": "a calculated one from the Materials Project"}, "ground_state": {"method": "r²SCAN+U", "program": "dft", "energy_above_hull_meV_per_atom": 12, "magnetic_order": "antiferromagnetic", "kind_of_order_is_decided_in_this_method": false}, "notes_on_the_results": {"notes": ["Every transition is moved up by 1.41 eV, which makes the least direct gap 3.90 eV, as in HSE06. The band gap in HSE06 is 3.87 eV, and without phonons nothing is absorbed between the two.", "The transition across r²SCAN+U's least direct gap is weak: its Kane energy 2|p|²/m is 0.02 eV, as a mean over polarisations. The first transition at that point whose mean Kane energy is 1 eV or more lies 2.88 eV higher.", "Some polarisation reaches 1 per μm at 3.90 eV, and at 4.00 eV all of them do, a spread of 0.10 eV. The first polarisation lies perpendicular to the ab plane and the last at 9° from a, 81° apart.", "Up to 11 eV, the mean ε₂, smoothed by 0.1 eV, has peaks of 3.0 at 5.7 eV and 7.3 at 7.6 eV.", "The remaining notes are on the crystal's structure and ground state.", "The crystal's relaxation began in space group F-43m with 14 atoms in the primitive cell, and didn't keep that symmetry.", "The magnetic order is undecided, since the lowest states are too close to rank with confidence.", "The magnetic order is in doubt, since the runs that ranked the orders may have filled the orbitals differently."]}, "run_times": {"this_property": ["HSE06 single point with band energies (28 atoms, 24 k-points, bands at 4 k-points, spin-polarised): 2.2 min on 16 vCPUs (AMD EPYC).", "r²SCAN+U single point with independent-particle optics (28 atoms, 200 k-points, 254 bands, k·p interpolation between the k-points, spin-polarised): 4.7 min on 16 vCPUs (AMD EPYC).", "r²SCAN+U single point with independent-particle optics (28 atoms, 200 k-points, 1 k-point for the optics, 87 empty bands, spin-polarised): 2.9 min on 16 vCPUs (AMD EPYC).", "Together these used 2.6 vCPU-hours."]}}